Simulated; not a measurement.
{"material": "amorphous SiO₂/largely crystalline HfO₂ with an oxide layer of 75% Ti and 25% Bi", "family": "dipole layers between amorphous silica and largely crystalline hafnia", "design": {"dopant": "Ti", "codopant": "Bi", "share": 25}, "added_cations_1e14_per_cm2": {"Bi": 1.81, "Ti": 5.44}, "method": "Learned potentials made this structure. NEP89 quenched the two films, and PET-MAD relaxed them, and then, with every mass set to 25 u, melted the middle of the stack at 5000 K, held it at 3200 K for 4.5 ps, cooled it to 1400 K in 9 ps and then to 100 K, and relaxed it. r²SCAN at 500 eV (PAW, Γ point, dipole correction) then relaxed it for up to 12 steps, towards 0.12 eV/Å. Atoms tagged 0 stayed where the potentials put them, and those tagged 2 moved as one body. The undoped stacks' and crystalline oxides' values were calculated beforehand in the DFT code, with the same PAW files. A threshold shift is the vacuum step of a blank, which is the same stack with a layer of HfO₂, less this stack's.", "check_against_measurements": "This method missed its check: for six elements, differences between mean shifts were 0.32 V off, where 0.25 was allowed and predicting no change gives 0.44. That supports a large change's direction, and not its size. The other quantities are unchecked. No measured shift was compared for Bi. Measured with Ti alone, in other stacks: about +0.25 V for 1 nm of its oxide (Maeng et al., Applied Physics Letters 96, 082905, 2010).", "limits": "There is no silicon channel, gate metal or fixed charge, and the layer was put at the interface by hand. The potentials have no explicit long-range electrostatics. PET-MAD's energies favour large dipoles more than r²SCAN's do, so it probably exaggerates differences between layers. The slab's free faces can set its gap. The melt's height is fixed by an assumed volume for each oxide, which the added thickness mostly repeats.", "note": "This is one small glass. Its step scatters from glass to glass by 0.6 to 1.2 V, depending on the layer, so only the mean of many is a prediction. A state's shares are as the DFT code divides it among the atoms, and another division would give other shares.", "zero_of_the_shifts": "The blank only adds HfO₂ to HfO₂, which should shift nothing, yet its vacuum step lies 0.26 ± 0.05 V from that of the stack with no layer, for an unknown cause. So the zero of these shifts is unsure by about that much, and those from the blank were mostly more negative than the measured ones.", "threshold_shift_of_all_cells_V": {"mean": -0.28, "standard_error": 0.057, "cells": 126, "mean_from_the_stack_with_no_layer": -0.018}, "r2SCAN": {"vacuum_step_hafnia_less_silica_eV": -1.336, "slab_gap_eV": 3.397, "highest_filled_state_shares": {"O": 0.96, "Si": 0.0, "Hf": 0.02, "Ti": 0.02, "Bi": 0.0}, "lowest_empty_state_shares": {"O": 0.22, "Si": 0.0, "Hf": 0.03, "Ti": 0.74, "Bi": 0.0}, "threshold_shift_V": -0.504, "largest_force_left_eV_per_angstrom": 0.098, "dopants": {"Bi": {"effective_coordination_number": 3.33, "oxygen_bond_angstrom": 2.148, "share_of_its_oxygens_on_Si": 0.43, "share_of_its_oxygens_on_Hf": 0.29}, "Ti": {"effective_coordination_number": 4.62, "oxygen_bond_angstrom": 1.884, "share_of_its_oxygens_on_Si": 0.18, "share_of_its_oxygens_on_Hf": 0.55}}, "Si_O_Si_bridges": 43, "oxygens_on_one_Si": 10, "O_O_bonds": 0}, "structure_from_the_learned_potentials": {"cell_angstrom": [10.5, 10.5, 29.0], "elements": "O Si O Si O O Si Si O Si O Si O O O O Si O O O O Si Si O O O Si O O O O O Si O O O O Si O O O O Si O O Si Si Si O O O Si O O Si O O O O O O Si Si O O O O O Si Si Si Si O Hf O O Hf O O O Hf Hf O O O Hf O Hf O Hf O O Hf O O O O Hf O O O O O Hf Hf O O Hf Hf O O Hf Hf O Hf O O Hf O O O O O O O O Hf O Hf O Hf O O O O O O Hf O O O Hf Hf Hf O Ti O O Ti O O O Bi Ti Ti O O Ti O Bi Ti O O O O O O", "tags": "00111000011111000101011110011001010101110110101111110011011000000000001111222222211212111121222212111111212122222222212111122221112212121111211111111111111111111111111", "positions_angstrom": [[10.264, 2.8, 5.373], [2.263, 7.018, 6.918], [3.486, 6.451, 10.926], [7.312, 10.183, 12.2], [4.157, 8.872, 9.902], [3.798, 2.827, 8.163], [10.419, 5.594, 7.413], [8.931, 3.667, 5.882], [3.517, 6.931, 5.915], [7.024, 5.263, 11.386], [4.353, 1.092, 10.044], [3.516, 2.486, 9.74], [8.394, 2.131, 15.592], [5.762, 1.0, 15.641], [2.628, 7.058, 8.498], [5.298, 7.05, 7.739], [6.586, 6.3, 8.331], [10.242, 2.586, 11.879], [7.691, 7.498, 8.396], [9.275, 6.898, 10.648], [1.378, 5.684, 6.735], [1.082, 1.686, 11.47], [6.218, 9.963, 15.29], [8.984, 2.279, 9.7], [1.972, 2.252, 10.218], [4.754, 1.205, 6.221], [3.985, 2.627, 6.558], [6.273, 10.02, 10.932], [1.932, 1.64, 12.818], [5.816, 10.239, 8.192], [1.142, 0.468, 6.004], [6.583, 10.042, 13.659], [9.658, 3.0, 8.444], [6.058, 2.735, 18.004], [2.437, 2.69, 6.01], [5.876, 3.6, 14.779], [10.167, 6.987, 8.19], [8.925, 7.417, 12.177], [7.882, 3.869, 11.418], [9.541, 9.13, 9.585], [7.506, 3.908, 5.096], [1.617, 8.404, 10.465], [5.154, 10.175, 9.756], [3.308, 9.922, 7.314], [9.134, 3.053, 18.342], [5.055, 7.336, 6.151], [0.588, 9.552, 9.89], [9.102, 7.626, 9.211], [6.649, 5.702, 9.845], [7.987, 1.18, 11.973], [5.426, 6.138, 14.826], [4.02, 5.049, 11.636], [1.452, 8.335, 6.41], [1.031, 9.946, 8.41], [3.009, 7.689, 9.954], [3.937, 3.811, 10.57], [5.306, 8.948, 5.928], [5.584, 5.064, 12.05], [2.35, 10.261, 18.371], [5.923, 6.235, 5.286], [10.247, 4.506, 8.596], [1.723, 9.815, 6.988], [6.281, 4.722, 5.857], [6.855, 5.044, 7.346], [4.933, 3.802, 5.929], [8.547, 2.899, 7.265], [9.44, 5.187, 6.192], [0.447, 2.175, 7.858], [0.943, 2.064, 6.289], [4.836, 10.209, 6.886], [2.334, 2.198, 16.372], [8.71, 2.476, 11.286], [2.132, 0.71, 15.772], [0.475, 9.433, 18.39], [0.625, 6.44, 23.841], [0.62, 8.882, 23.902], [9.374, 2.494, 23.48], [2.37, 6.489, 21.882], [4.12, 6.439, 23.839], [2.371, 1.242, 21.898], [2.37, 7.735, 23.471], [4.19, 4.1, 18.452], [4.018, 5.059, 16.542], [9.371, 9.214, 22.089], [7.576, 7.928, 19.94], [5.873, 2.494, 23.48], [2.617, 7.058, 14.873], [5.872, 1.477, 19.777], [7.639, 0.162, 20.156], [2.409, 6.575, 19.708], [5.868, 6.493, 21.881], [3.112, 2.311, 17.808], [0.624, 5.077, 22.364], [2.371, 3.96, 22.083], [7.622, 8.882, 23.904], [0.622, 3.639, 23.898], [5.771, 0.011, 18.377], [9.371, 7.738, 23.472], [7.509, 2.719, 20.066], [5.769, 7.976, 18.099], [9.272, 8.093, 18.109], [8.396, 8.969, 12.164], [4.152, 2.643, 19.97], [9.347, 6.826, 19.846], [4.122, 10.328, 22.38], [0.56, 0.1, 20.178], [9.374, 6.49, 21.885], [0.373, 4.184, 18.255], [7.623, 10.33, 22.382], [5.873, 3.964, 22.085], [7.623, 1.197, 23.857], [2.372, 2.492, 23.48], [0.622, 10.329, 22.381], [9.375, 3.96, 22.081], [7.625, 5.076, 22.362], [0.625, 1.195, 23.857], [4.12, 8.88, 23.9], [9.345, 1.534, 19.748], [4.123, 1.194, 23.856], [9.254, 5.594, 18.269], [3.06, 7.61, 17.84], [4.097, 5.352, 20.189], [0.348, 8.125, 16.142], [5.873, 9.218, 22.093], [7.625, 3.639, 23.895], [5.872, 1.246, 21.898], [5.871, 7.736, 23.471], [0.522, 5.401, 20.194], [7.515, 9.364, 18.33], [4.889, 8.999, 15.53], [4.121, 5.076, 22.363], [2.371, 9.215, 22.089], [1.604, 9.38, 13.745], [9.372, 1.241, 21.899], [4.111, 7.884, 20.158], [7.62, 6.442, 23.835], [3.162, 2.985, 15.213], [2.438, 1.398, 19.713], [0.775, 2.586, 19.59], [4.1, 0.102, 20.271], [4.121, 3.637, 23.896], [4.147, 7.167, 16.081], [4.164, 9.222, 18.686], [5.888, 6.743, 19.795], [3.362, 4.768, 13.091], [6.73, 2.507, 16.078], [5.929, 5.209, 18.51], [10.5, 5.175, 16.228], [9.587, 6.761, 16.643], [7.389, 9.549, 16.318], [2.284, 4.957, 18.451], [7.645, 6.412, 12.38], [9.985, 3.401, 14.85], [4.235, 4.439, 14.737], [1.042, 7.874, 14.41], [0.881, 2.826, 16.737], [0.756, 7.893, 19.647], [7.154, 5.318, 15.142], [9.351, 0.14, 18.246], [3.091, 0.339, 13.96], [7.547, 4.088, 18.7], [8.119, 6.831, 15.714], [8.417, 4.588, 14.13], [10.16, 7.273, 13.225], [7.702, 5.365, 20.233], [0.541, 0.24, 10.967], [7.438, 4.347, 16.672]]}, "structure_after_r2SCAN": {"cell_angstrom": [10.5, 10.5, 29.0], "elements": "O Si O Si O O Si Si O Si O Si O O O O Si O O O O Si Si O O O Si O O O O O Si O O O O Si O O O O Si O O Si Si Si O O O Si O O Si O O O O O O Si Si O O O O O Si Si Si Si O Hf O O Hf O O O Hf Hf O O O Hf O Hf O Hf O O Hf O O O O Hf O O O O O Hf Hf O O Hf Hf O O Hf Hf O Hf O O Hf O O O O O O O O Hf O Hf O Hf O O O O O O Hf O O O Hf Hf Hf O Ti O O Ti O O O Bi Ti Ti O O Ti O Bi Ti O O O O O O", "tags": "00111000011111000101011110011001010101110110101111110011011000000000001111222222211212111121222212111111212122222222212111122221112212121111211111111111111111111111111", "positions_angstrom": [[10.264, 2.8, 5.373], [2.263, 7.018, 6.918], [3.469, 6.498, 10.883], [7.241, 10.197, 12.101], [4.107, 8.908, 9.878], [3.798, 2.827, 8.163], [10.419, 5.594, 7.413], [8.931, 3.667, 5.882], [3.517, 6.931, 5.915], [6.911, 5.248, 11.352], [4.281, 1.093, 10.034], [3.461, 2.491, 9.714], [8.105, 2.128, 15.347], [5.443, 1.02, 15.378], [2.628, 7.058, 8.498], [5.298, 7.05, 7.739], [6.586, 6.3, 8.331], [10.152, 2.641, 11.806], [7.691, 7.498, 8.396], [9.222, 6.896, 10.636], [1.378, 5.684, 6.735], [1.001, 1.744, 11.397], [5.939, 9.993, 15.056], [8.944, 2.246, 9.653], [1.901, 2.297, 10.151], [4.754, 1.205, 6.221], [3.985, 2.627, 6.558], [6.268, 10.028, 10.813], [1.85, 1.728, 12.736], [5.816, 10.239, 8.192], [1.142, 0.468, 6.004], [6.375, 10.06, 13.466], [9.658, 3.0, 8.444], [5.731, 2.748, 17.698], [2.437, 2.69, 6.01], [5.613, 3.598, 14.52], [10.167, 6.987, 8.19], [8.796, 7.422, 12.132], [7.77, 3.858, 11.308], [9.52, 9.134, 9.574], [7.506, 3.908, 5.096], [1.579, 8.423, 10.463], [5.104, 10.198, 9.713], [3.308, 9.922, 7.314], [8.812, 3.099, 18.053], [5.055, 7.336, 6.151], [0.557, 9.571, 9.881], [9.098, 7.631, 9.197], [6.554, 5.709, 9.831], [7.923, 1.194, 11.926], [5.175, 6.148, 14.637], [3.927, 5.072, 11.549], [1.452, 8.335, 6.41], [1.031, 9.946, 8.41], [2.973, 7.727, 9.935], [3.885, 3.831, 10.504], [5.306, 8.948, 5.928], [5.475, 5.038, 12.031], [1.994, 10.273, 18.077], [5.923, 6.235, 5.286], [10.247, 4.506, 8.596], [1.723, 9.815, 6.988], [6.281, 4.722, 5.857], [6.855, 5.044, 7.346], [4.933, 3.802, 5.929], [8.547, 2.899, 7.265], [9.44, 5.187, 6.192], [0.447, 2.175, 7.858], [0.943, 2.064, 6.289], [4.836, 10.209, 6.886], [2.041, 2.196, 16.119], [8.622, 2.481, 11.216], [1.868, 0.698, 15.548], [0.135, 9.424, 17.957], [0.268, 6.522, 23.511], [0.263, 8.963, 23.572], [9.017, 2.576, 23.149], [2.013, 6.571, 21.552], [3.763, 6.52, 23.509], [2.014, 1.323, 21.568], [2.014, 7.817, 23.141], [3.838, 4.122, 18.195], [3.706, 5.088, 16.304], [9.014, 9.296, 21.759], [7.184, 7.982, 19.601], [5.516, 2.575, 23.15], [2.412, 7.147, 14.711], [5.515, 1.52, 19.457], [7.308, 0.224, 19.833], [2.054, 6.64, 19.375], [5.511, 6.575, 21.551], [2.79, 2.311, 17.562], [0.267, 5.158, 22.034], [2.014, 4.041, 21.752], [7.265, 8.964, 23.574], [0.265, 3.72, 23.568], [5.432, 0.004, 18.086], [9.014, 7.819, 23.142], [7.155, 2.77, 19.764], [5.333, 7.934, 17.704], [8.892, 8.126, 17.796], [8.326, 8.986, 12.13], [3.822, 2.698, 19.702], [8.995, 6.881, 19.515], [3.765, 10.41, 22.05], [0.215, 0.182, 19.858], [9.017, 6.571, 21.555], [0.042, 4.236, 17.964], [7.266, 10.411, 22.052], [5.516, 4.046, 21.755], [7.266, 1.278, 23.527], [2.015, 2.573, 23.15], [0.265, 10.41, 22.051], [9.018, 4.041, 21.75], [7.268, 5.158, 22.031], [0.268, 1.276, 23.527], [3.763, 8.962, 23.57], [9.036, 1.566, 19.429], [3.766, 1.276, 23.526], [8.932, 5.649, 17.936], [2.694, 7.63, 17.573], [3.748, 5.426, 19.87], [0.118, 8.255, 16.013], [5.516, 9.3, 21.762], [7.268, 3.72, 23.565], [5.515, 1.327, 21.568], [5.514, 7.818, 23.141], [0.153, 5.466, 19.862], [7.212, 9.428, 18.06], [4.601, 9.044, 15.251], [3.764, 5.157, 22.033], [2.014, 9.296, 21.759], [1.375, 9.426, 13.521], [9.016, 1.322, 21.569], [3.771, 7.953, 19.862], [7.263, 6.523, 23.505], [2.926, 2.97, 15.004], [2.063, 1.419, 19.414], [0.44, 2.653, 19.288], [3.751, 0.165, 19.944], [3.764, 3.719, 23.566], [3.978, 7.194, 15.922], [3.794, 9.272, 18.387], [5.519, 6.781, 19.466], [3.133, 4.808, 12.928], [6.439, 2.518, 15.816], [5.583, 5.211, 18.227], [10.224, 5.226, 15.932], [9.31, 6.797, 16.344], [7.108, 9.565, 16.06], [1.947, 4.98, 18.168], [7.497, 6.445, 12.307], [9.72, 3.357, 14.591], [3.975, 4.439, 14.549], [0.868, 7.953, 14.281], [0.588, 2.848, 16.456], [0.396, 7.944, 19.288], [6.896, 5.321, 14.866], [9.021, 0.171, 17.92], [2.936, 0.307, 13.803], [7.207, 4.115, 18.413], [7.86, 6.851, 15.397], [8.147, 4.53, 13.88], [9.984, 7.218, 13.215], [7.37, 5.428, 19.904], [0.478, 0.287, 10.921], [7.14, 4.376, 16.404]]}, "run_times": ["melt and quench of 2 cells with the learned potential PET-MAD, 64 runs (167 atoms): 2,158 to 6,281 s each on 4 vCPUs (AMD EPYC, Intel Xeon).", "r²SCAN relaxation, 128 runs (167 atoms): 103 to 1,185 s each on 16 vCPUs (AMD EPYC, Intel Xeon).", "HSE06 single point, 4 runs (167 atoms): 488 to 725 s each on 16 vCPUs (AMD EPYC, Intel Xeon)."]}